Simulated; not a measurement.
{"formula": "K2Sn(BO3)2", "space_group": "R-3m", "property": "Bader charges", "method": {"name": "r²SCAN, with Bader's analysis of the density", "program": "our DFT code", "known_error": "In our tests on over 100 crystals, our DFT code's and VASP's mean charges of an element differed by 0.01 e in the median, and by about 0.3 e at most, in perchlorates, where our DFT code's match a calculation with all the electrons."}, "notes": ["A Bader charge is not an oxidation state: in a salt it's usually smaller, and in an alloy it also counts how the atoms share the space.", "Our own script averages the atoms' charges, and gives any maximum of the density on a bond between two like atoms of a non-metal or metalloid to those atoms.", "The values leave out spin–orbit coupling.", "The remaining notes are on the crystal's structure and ground state.", "The gap in r²SCAN is typically 20 to 30% too narrow, by our tests."], "structure": {"cell": {"a": 5.203, "c": 17.606}, "sites": [["K", "6c", 0, 0, 0.2075], ["Sn", "3a", 0, 0, 0], ["B", "6c", 0, 0, 0.4005], ["O", "18h", 0.1528, 0.8472, 0.596]], "relaxed_in": "r²SCAN", "starting_structure": "a calculated one, made by putting other elements into a structure from the Materials Project or the Crystallography Open Database and relaxing it with the learned potential PET-OMat"}, "values": {"mean_charges_e": {"K": 0.86, "Sn": 2.71, "B": 2.42, "O": -1.54}, "mean_basin_volumes_Å3": {"K": 17.3, "Sn": 9.5, "B": 1.7, "O": 15.0}}, "ground_state": {"method": "r²SCAN", "program": "our DFT code", "energy_above_hull_meV_per_atom": 5, "magnetic_order": "none"}, "run_times": {"this_property": ["Our DFT code, r²SCAN single point with Bader charges (11 atoms, 245 k-points): 18 s on 4 vCPUs (Intel Xeon)."]}}